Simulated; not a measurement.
{"step": "2 NH2* → NH3* + NH*", "face": "Ir(100)", "about": "Part of a network of reactions for the thermal atomic layer deposition of Ir on itself. The slab was cut from the crystal at rev-vdW-DF2's lattice (a = 3.859 Å), and is 7.7 Å thick, with its lowest 60% of atoms held. In rev-vdW-DF2 its surface energy is 22% above that of the lowest face that was tried, (111). In rev-vdW-DF2's tests of this slab with Cl, CO and an adatom, a finer k-mesh than the energies' moved an energy of adsorption by up to 0.009 eV (0.5%), a wider cell (where the site was the same) by 0.02 eV (0.9%), and more held layers by 0.06 eV (3.3%), where the percentages are of those energies' mean size. This face is as it was cut. A real clean Ir(100) takes on a denser, nearly hexagonal top layer, which many adsorbates undo, and which wasn't calculated.", "method": "Plane-wave PAW DFT in our DFT code. rev-vdW-DF2 made the structures and vibrations, from starts that learned potentials proposed, and r²SCAN+rVV10, optB88-vdW and RPBE are single points on those structures. optB88-vdW is close kin to rev-vdW-DF2, so their agreement shows little, and RPBE has no dispersion, so it binds large fragments too weakly. A star marks what is adsorbed. Each fragment is alone in its cell on a clean face, where a film that grows is crowded and rough. Energies are electronic, with no zero-point energy unless they say so. The slab is Ir80, with its lowest 48 atoms held, in a cell of 1.19 nm² by 22.5 Å, with a dipole correction. Its k-mesh is 2×2 shifted for structures and 3×3 shifted for energies, which are extrapolated from a Gaussian smearing of 0.2 eV. Each energy had a search for lower electronic states. rev-vdW-DF2's also tested for a magnet, and the other methods have spin only where it found one. Wavenumbers are with the slab held still, so by the reduced mass the stretch of a bond to one of its atoms is too low, by up to about half where that atom is much the lighter. Reactants and products are each at their lowest found, and apart, from runs that aren't among those timed here. Atoms count as bonded within 1.22 times the sum of their covalent radii plus 0.1 Å, and hollows of different stacking aren't told apart.", "search": "The learned potential PET-MAD began 18 scans and 40 guesses with the bonds half made, and refined the lowest, which it also tried at 24 other places. Another learned potential climbed from 32 copies of the lowest tops. DFT tried 1 of the lowest paths, and a lower one may exist. Moves between sites and conformers are taken to be faster than the step. One calculator jumped between all these structures, which is the likely cause of any warning on its trajectory's energy.", "known_errors": ["Against 15 barriers of small molecules on Ru, Rh, Ir and NiAl, derived from measurements (three are those of functionals that match molecular beams, one of them RPBE), the mean absolute error was 0.41 eV (46% of the mean size) in rev-vdW-DF2, 0.50 (55%) in r²SCAN+rVV10, 0.35 (39%) in optB88-vdW and 0.16 (18%) in RPBE. On average rev-vdW-DF2 put the 7 from the gas 0.56 eV (77%) too low, the 5 splittings on the surface 0.29 eV (31%) too low and the 3 recombinations 0.28 eV (22%) too high. In rev-vdW-DF2, 29 differences between them of over 0.2 eV (0.87 on average) were 58% off, and 86% had the right sign. So rev-vdW-DF2 missed our pass mark (0.2 eV and 25%, with differences under 50% off and 85% right in sign). RPBE met it. Trends between faces are barely tested. No measured case had a halogen, a precursor or a large ligand, or was on Mo or a silicide.", "A random 162 steps were searched again on PET-MAD alone, about three times as hard and from another seed. In rev-vdW-DF2 its top was over 0.1 eV lower (about 14% of a typical barrier) in 24, and that much higher in 11. Only 10 of the lower ones were converged saddles that lead to the products, and those were at most 0.5 eV lower.", "As a test of the program alone, VASP made r²SCAN+rVV10 single points on the same structures for 1099 steps of smaller fragments without spin. Its barriers differed from our DFT code's by a mean 0.004 eV (0.6% of their mean size), and by at most 0.03."], "outcome": "The top is a saddle that was converged on DFT's forces, with a negative curvature along its mode. DFT relaxations from its two sides gave the structures before and after it. Those could stop at 0.05 eV/Å, so either may be a shelf and no true minimum.", "top_above_the_reactants_eV": {"rev-vdW-DF2": 1.11, "r²SCAN+rVV10": 1.21, "optB88-vdW": 1.11, "RPBE": 1.05, "range": "0.16 eV, 14% of their mean size (0.10 eV without RPBE)"}, "reaction_energy_eV": {"rev-vdW-DF2": 0.52, "r²SCAN+rVV10": 0.56, "optB88-vdW": 0.54, "RPBE": 0.48, "range": "0.08 eV, 15% of their mean size (0.04 eV without RPBE)", "signs": "agree"}, "rates": {"about": "By transition-state theory, at kT/h over the highest in free energy of the top and the two sides, with no tunnelling, diffusion or count of equivalent paths. Where two fragments meet, a constant is per site, and is to be multiplied by both coverages. The adsorbate's atoms vibrate harmonically on a rigid slab, with imaginary modes and those under 50 cm⁻¹ raised to that, which understates the entropy of what is loosely bound.", "°C": [200, 300, 400], "forward": {"rev-vdW-DF2_zero_point_change_to_the_top_eV": -0.16, "rev-vdW-DF2_prefactor_over_the_top_at_300_°C_per_s": "1.0e+13", "log10_rate_constant_per_s": {"rev-vdW-DF2": [2.9, 4.7, 6.0], "r²SCAN+rVV10": [1.8, 3.8, 5.2], "optB88-vdW": [2.8, 4.7, 5.9], "RPBE": [3.5, 5.2, 6.4], "range": [1.7, 1.4, 1.2], "range_without_RPBE": [1.1, 0.9, 0.8]}}, "backward": {"rev-vdW-DF2_zero_point_change_to_the_top_eV": -0.12, "rev-vdW-DF2_prefactor_over_the_top_at_300_°C_per_s": "3.2e+11", "log10_rate_constant_per_s": {"rev-vdW-DF2": [6.5, 7.4, 8.0], "r²SCAN+rVV10": [5.8, 6.8, 7.5], "optB88-vdW": [6.7, 7.5, 8.1], "RPBE": [6.8, 7.6, 8.1], "range": [1.0, 0.8, 0.6], "range_without_RPBE": [0.9, 0.7, 0.6]}}}, "in_rev-vdW-DF2": {"apart": {"NH2*": "N to 2 Ir", "NH3*": "N to 1 Ir", "NH*": "N to 4 Ir"}, "along_the_path": {"before": {"eV_against_the_top_on_the_structures_mesh": -0.24, "parting_N4–H5_Å": 1.04, "forming_N1–H5_Å": 2.07, "bonded": "N to 1 Ir; N to 2 Ir"}, "top": {"eV_against_the_top_on_the_structures_mesh": 0.0, "parting_N4–H5_Å": 1.29, "forming_N1–H5_Å": 1.31, "bonded": "N to 1 Ir; N to 2 Ir"}, "after": {"eV_against_the_top_on_the_structures_mesh": -0.29, "parting_N4–H5_Å": 2.22, "forming_N1–H5_Å": 1.03, "bonded": "N to 1 Ir; N to 2 Ir"}}, "at_the_top": {"bonds_to_the_slab_Å": {"N1–Ir(s)": [2.07], "N4–Ir(s)": [2.04, 2.04]}, "own_bonds_Å": {"N1–H2": 1.03, "N1–H3": 1.02, "N1–H5": 1.31, "N4–H5": 1.29, "N4–H6": 1.03}, "bader_charge_e": -0.41, "bader_charges_e": {"N1": -1.01, "H2": 0.37, "H3": 0.37, "N4": -0.99, "H5": 0.48, "H6": 0.37}, "work_function_eV": {"clean": 5.81, "with_it": 5.08}, "d_band_centre_of_the_bonded_atoms_when_clean_eV": -2.02, "largest_move_of_a_slab_atom_Å": 0.11, "wavenumbers_cm-1": "1252i 140 209 362 467 483 528 616 796 815 842 897 1448 1466 1543 3344 3351 3436", "structure_Å": "N1 0.00 0.00 2.09; H2 -0.88 -0.09 2.62; H3 0.55 0.76 2.51; N4 0.94 -2.31 1.56; H5 0.60 -1.16 2.03; H6 0.97 -3.09 2.23; Ir(s) -0.39 0.33 0.08; Ir(s) -0.43 -2.49 0.06; Ir(s) 2.37 -2.43 0.10"}}, "run_times": ["a search for a fragment's poses with the learned potential PET-MAD (83 atoms): 118 s on 16 vCPUs (AMD EPYC).", "a search for a step's saddles with the learned potential PET-MAD (86 atoms): 1,593 s on 16 vCPUs (AMD EPYC 9755).", "rev-vdW-DF2 search for a saddle and its ends in our DFT code, with the learned potential PET-MAD choosing the steps (86 atoms): 818 s on 16 vCPUs (AMD EPYC 9755).", "rev-vdW-DF2 relaxation of a slab in our DFT code (80 atoms): 58 s on 16 vCPUs (Intel Xeon).", "rev-vdW-DF2 single point on a slab in our DFT code, with a search for lower electronic states, 3 runs (80 to 86 atoms): 42 to 693 s each on 16 vCPUs (AMD EPYC, AMD EPYC 9755).", "r²SCAN+rVV10 single point on a slab in our DFT code, with a search for lower electronic states, 2 runs (80 to 86 atoms): 184 to 364 s each on 16 vCPUs (AMD EPYC, AMD EPYC 9755).", "optB88-vdW single point on a slab in our DFT code, with a search for lower electronic states, 2 runs (80 to 86 atoms): 99 to 113 s each on 16 vCPUs (AMD EPYC 9755, Intel Xeon).", "RPBE single point on a slab in our DFT code, with a search for lower electronic states, 2 runs (80 to 86 atoms): 84 to 126 s each on 16 vCPUs (AMD EPYC 9755, Intel Xeon).", "searches for saddles and their ends with a learned potential, and not DFT (86 atoms): 13 s on one shared H100.", "rev-vdW-DF2 force constants of an adsorbate by finite differences in our DFT code (86 atoms): 1,511 s on 16 vCPUs (AMD EPYC 9755)."]}